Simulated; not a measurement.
{"material": "amorphous Nb₀.₉Al₀.₁O₂.₄ on GaN", "family": "amorphous insulators on GaN and silicon carbide", "design": {"channel": "GaN", "host": "Nb", "guest": "Al", "share": 0.1, "nitrogen": 0}, "what": "one cell of amorphous Nb₀.₉Al₀.₁O₂.₄", "formula": "Al3Nb27O72", "method": "Quenched from the melt with the learned potential PET-MAD, which also gave the vibrations, and relaxed with its cell in r²SCAN (our DFT code). The gap with vibrations is from one snapshot, so its difference from the gap at rest is noisy. A gap is at Γ. It passes over one filled level for every 20 anions, and up to as many empty ones that are spread over fewer than ten atoms. Our DFT code is version 0.2.0, and VASP is version 6.6.1, in our patched build r10. PET-MAD gives forces in two ways, as the gradient of its energy and by a quicker direct prediction, which needn't agree with it. This cell was quenched with the gradient, and the glasses in the method's own check against measurements with the direct forces. The optical permittivity is from r²SCAN in VASP.", "check_against_measurements": {"summary": "Barriers for holes were compared with 18 photoemission values from three groups, mostly of simple oxides on GaN. A change of insulator within one group's values was 0.63 eV off, against 1.03 eV for predicting no change, but among the metal oxides alone it was hardly better than predicting no change. Barriers for electrons failed the same check (1.6 eV off, no better than no change), and oxynitrides, the interface's own dipole and the other properties are unchecked.", "properties": {"barrier for holes": {"bar": "missed, with an error in a change of 0.63 eV, where 0.5 was allowed and predicting no change gives 1.03", "least_change_taken_as_resolved": "0.65 eV"}}, "failed": {"barrier for electrons": "an error in a change of 1.63 eV, against a bar of 0.50 and 1.60 for predicting no change"}}, "known_limit": "Against 12 measured cases on GaN and SiC, ten of this method's conduction edges were within about 0.8 eV, as often high as low. MgO's was about 3 eV too low, and that of an oxide of Al and Ti 1.5 eV too high. So a change in the barrier for electrons between insulators was no better than predicting none.", "caveats": ["By our own rule, a cell is partly crystallised if its cations' strongest Bragg peak is over half a perfect crystal's. Glassy ones have 0.15 to 0.4 of it, and some lie between.", "The hybrid's gaps of these glasses can miss those of real films by about 2 eV either way. Silica's is 9.9 eV against a measured 8.9 (Afanas'ev and Stesmans, 2000), and MgO's barriers on GaN are 2.3 eV for holes and 0.1 for electrons, against a measured 1.2 and 2.8 (Supardan and colleagues, 2019)."], "quench_ps": 14.1, "partly_crystallised": false, "density_g_cm3": 3.877, "optical_permittivity_zz": 3.981, "gap_ev": {"r2scan": 3.549, "hse06": 4.577, "dielectric_dependent_pbe0": 5.351, "dielectric_dependent_pbe0_with_vibrations": 4.908}, "cations": {"Al": {"anions_around": 5.0, "median_bond_angstrom": 1.824}, "Nb": {"anions_around": 5.407, "median_bond_angstrom": 1.946}}, "largest_force_left_ev_angstrom": 0.058, "structure_from_learned_potential": {"lattice_angstrom": [[11.823, 0.0, 0.0], [0.0, 11.823, 0.0], [0.0, 0.0, 11.823]], "sites_fractional": [["O", 0.1942, 0.1305, 0.844], ["O", 0.9708, 0.4639, 0.7682], ["O", 0.6314, 0.1576, 0.7744], ["O", 0.1468, 0.612, 0.766], ["Nb", 0.2606, 0.2486, 0.5744], ["Nb", 0.5219, 0.2022, 0.4041], ["O", 0.1417, 0.2932, 0.4523], ["Nb", 0.9331, 0.113, 0.7394], ["O", 0.4654, 0.7455, 0.7216], ["O", 0.3029, 0.9657, 0.2736], ["Nb", 0.0717, 0.5862, 0.4193], ["O", 0.4473, 0.8402, 0.1462], ["O", 0.5167, 0.5045, 0.7268], ["O", 0.9891, 0.7824, 0.6867], ["O", 0.4035, 0.823, 0.9246], ["Nb", 0.1505, 0.4526, 0.7845], ["Nb", 0.4417, 0.8979, 0.7895], ["Nb", 0.1079, 0.7674, 0.7682], ["O", 0.3779, 0.2248, 0.4618], ["Nb", 0.1223, 0.2117, 0.9583], ["O", 0.6244, 0.7272, 0.1005], ["O", 0.8049, 0.0794, 0.61], ["O", 0.7463, 0.1295, 0.3655], ["Al", 0.0216, 0.3335, 0.5428], ["O", 0.7924, 0.2843, 0.1994], ["O", 0.0053, 0.4867, 0.5159], ["O", 0.3594, 0.0379, 0.7795], ["O", 0.123, 0.3714, 0.9223], ["O", 0.6599, 0.302, 0.4651], ["O", 0.201, 0.4923, 0.354], ["O", 0.7669, 0.4662, 0.339], ["O", 0.0633, 0.9737, 0.2943], ["O", 0.2019, 0.6425, 0.4982], ["Nb", 0.3364, 0.5515, 0.4666], ["O", 0.5003, 0.078, 0.3135], ["O", 0.8093, 0.0496, 0.839], ["O", 0.768, 0.341, 0.675], ["O", 0.0763, 0.7812, 0.929], ["O", 0.2133, 0.1058, 0.6014], ["O", 0.0678, 0.3381, 0.2031], ["O", 0.2251, 0.8748, 0.7374], ["Nb", 0.1738, 0.0416, 0.2063], ["Nb", 0.4562, 0.4366, 0.2019], ["Al", 0.206, 0.0258, 0.7308], ["O", 0.913, 0.2975, 0.4378], ["O", 0.5972, 0.1138, 0.5285], ["O", 0.698, 0.1872, 0.0075], ["Nb", 0.7505, 0.0125, 0.4776], ["O", 0.5473, 0.6595, 0.911], ["Nb", 0.8208, 0.4429, 0.7843], ["Nb", 0.3838, 0.178, 0.8873], ["O", 0.4519, 0.5686, 0.1094], ["O", 0.2873, 0.2191, 0.0067], ["O", 0.2865, 0.6982, 0.0613], ["O", 0.5306, 0.3113, 0.2889], ["O", 0.0907, 0.1274, 0.0903], ["O", 0.6341, 0.9119, 0.259], ["O", 0.8693, 0.9249, 0.4097], ["Nb", 0.5874, 0.6329, 0.7575], ["Nb", 0.7163, 0.8463, 0.1496], ["O", 0.4962, 0.0931, 0.952], ["O", 0.7914, 0.3724, 0.9195], ["O", 0.8058, 0.4913, 0.1033], ["Al", 0.4275, 0.3819, 0.7386], ["O", 0.8732, 0.9008, 0.1714], ["O", 0.141, 0.3589, 0.6522], ["O", 0.4525, 0.9183, 0.6168], ["O", 0.5842, 0.3891, 0.0937], ["Nb", 0.6691, 0.0575, 0.9102], ["O", 0.9726, 0.2281, 0.6418], ["O", 0.436, 0.6551, 0.5237], ["O", 0.3396, 0.4299, 0.5585], ["O", 0.4641, 0.3092, 0.8679], ["O", 0.3364, 0.2547, 0.7114], ["O", 0.316, 0.3743, 0.1891], ["O", 0.2065, 0.9389, 0.0767], ["Nb", 0.65, 0.2282, 0.6396], ["O", 0.5882, 0.9355, 0.8189], ["O", 0.0473, 0.013, 0.7293], ["Nb", 0.7242, 0.3335, 0.0648], ["O", 0.0704, 0.7679, 0.1872], ["Nb", 0.1627, 0.7897, 0.0632], ["O", 0.433, 0.5164, 0.3362], ["O", 0.9827, 0.189, 0.8755], ["O", 0.997, 0.7276, 0.4015], ["O", 0.3026, 0.4539, 0.791], ["O", 0.2254, 0.1747, 0.2718], ["Nb", 0.8414, 0.5584, 0.2367], ["Nb", 0.782, 0.2961, 0.3627], ["Nb", 0.9555, 0.849, 0.2961], ["Nb", 0.5239, 0.7961, 0.5555], ["O", 0.9921, 0.5435, 0.2752], ["Nb", 0.1838, 0.3332, 0.2887], ["O", 0.6519, 0.8937, 0.5018], ["O", 0.7435, 0.5797, 0.7872], ["O", 0.8127, 0.7168, 0.2436], ["O", 0.4621, 0.8248, 0.3973], ["O", 0.527, 0.3136, 0.6406], ["Nb", 0.4562, 0.9215, 0.2795], ["O", 0.6947, 0.9432, 0.025], ["Nb", 0.4654, 0.7141, 0.0392], ["O", 0.6431, 0.7069, 0.6225]]}, "structure_after_r2scan": {"lattice_angstrom": [[11.587, 0.003, -0.204], [0.003, 11.714, 0.605], [-0.204, 0.605, 11.841]], "sites_fractional": [["O", 0.1905, 0.1338, 0.8405], ["O", 0.9629, 0.4464, 0.7304], ["O", 0.5763, 0.1692, 0.7967], ["O", 0.1156, 0.6177, 0.7385], ["Nb", 0.265, 0.2601, 0.5662], ["Nb", 0.5181, 0.1935, 0.4173], ["O", 0.133, 0.2981, 0.4329], ["Nb", 0.914, 0.1117, 0.7055], ["O", 0.464, 0.7248, 0.7351], ["O", 0.3321, 0.9705, 0.2148], ["Nb", 0.0678, 0.6055, 0.37], ["O", 0.5329, 0.8575, 0.1397], ["O", 0.5028, 0.5055, 0.8352], ["O", 0.9801, 0.8012, 0.8134], ["O", 0.4086, 0.7964, 0.9324], ["Nb", 0.1418, 0.457, 0.7532], ["Nb", 0.4317, 0.8863, 0.7824], ["Nb", 0.1187, 0.7528, 0.8151], ["O", 0.3692, 0.2453, 0.4405], ["Nb", 0.0963, 0.2097, 0.9344], ["O", 0.6626, 0.6954, 0.1467], ["O", 0.8127, 0.0421, 0.5936], ["O", 0.7042, 0.1424, 0.3916], ["Al", 0.0192, 0.3462, 0.5173], ["O", 0.7856, 0.2774, 0.2147], ["O", 0.0279, 0.4997, 0.485], ["O", 0.3566, 0.0332, 0.7926], ["O", 0.1302, 0.3696, 0.8986], ["O", 0.6441, 0.3128, 0.4911], ["O", 0.1989, 0.5043, 0.3077], ["O", 0.7177, 0.483, 0.31], ["O", 0.0919, 0.9667, 0.2646], ["O", 0.2153, 0.6671, 0.4269], ["Nb", 0.3412, 0.5652, 0.4256], ["O", 0.4902, 0.0665, 0.3416], ["O", 0.7874, 0.0635, 0.8208], ["O", 0.7696, 0.2811, 0.7048], ["O", 0.1556, 0.7009, 0.9711], ["O", 0.2202, 0.1122, 0.6039], ["O", 0.0647, 0.353, 0.1852], ["O", 0.2211, 0.8743, 0.7601], ["Nb", 0.1929, 0.0628, 0.168], ["Nb", 0.4708, 0.4291, 0.192], ["Al", 0.1978, 0.0292, 0.7358], ["O", 0.8861, 0.3352, 0.4284], ["O", 0.5465, 0.1351, 0.5709], ["O", 0.7038, 0.1782, 0.0076], ["Nb", 0.7509, 0.9938, 0.459], ["O", 0.6071, 0.6952, 0.9304], ["Nb", 0.8299, 0.3995, 0.7921], ["Nb", 0.3754, 0.1459, 0.9127], ["O", 0.4709, 0.5644, 0.0836], ["O", 0.2729, 0.1523, 0.0348], ["O", 0.3486, 0.7315, 0.1466], ["O", 0.5561, 0.3098, 0.2942], ["O", 0.0592, 0.1341, 0.0741], ["O", 0.662, 0.9321, 0.2859], ["O", 0.8827, 0.9356, 0.4005], ["Nb", 0.5953, 0.624, 0.7986], ["Nb", 0.7204, 0.8583, 0.1639], ["O", 0.4951, 0.0668, 0.9851], ["O", 0.8435, 0.3533, 0.9451], ["O", 0.7878, 0.4963, 0.0852], ["Al", 0.424, 0.3914, 0.7728], ["O", 0.8657, 0.9459, 0.1766], ["O", 0.138, 0.3537, 0.6361], ["O", 0.4352, 0.8999, 0.6167], ["O", 0.5866, 0.3717, 0.0811], ["Nb", 0.6632, 0.0581, 0.9114], ["O", 0.9656, 0.2268, 0.6067], ["O", 0.4437, 0.6401, 0.5228], ["O", 0.3138, 0.439, 0.5148], ["O", 0.4162, 0.2961, 0.8993], ["O", 0.359, 0.2725, 0.6913], ["O", 0.3298, 0.3673, 0.1797], ["O", 0.1831, 0.925, 0.0544], ["Nb", 0.6109, 0.252, 0.6602], ["O", 0.5722, 0.9386, 0.8194], ["O", 0.0396, 0.0214, 0.7232], ["Nb", 0.7336, 0.3209, 0.0688], ["O", 0.0893, 0.7486, 0.2131], ["Nb", 0.1985, 0.7749, 0.1005], ["O", 0.4455, 0.5206, 0.3105], ["O", 0.9681, 0.1993, 0.8421], ["O", 0.9869, 0.7362, 0.4026], ["O", 0.296, 0.4728, 0.7535], ["O", 0.2179, 0.1745, 0.2604], ["Nb", 0.7984, 0.5806, 0.2036], ["Nb", 0.7459, 0.3219, 0.3659], ["Nb", 0.9672, 0.8652, 0.2841], ["Nb", 0.5199, 0.7748, 0.5684], ["O", 0.9502, 0.5544, 0.2594], ["Nb", 0.1822, 0.3429, 0.2755], ["O", 0.644, 0.887, 0.512], ["O", 0.7359, 0.5243, 0.789], ["O", 0.844, 0.7475, 0.2243], ["O", 0.4629, 0.8198, 0.3922], ["O", 0.5411, 0.3859, 0.6758], ["Nb", 0.4784, 0.9245, 0.2741], ["O", 0.7082, 0.9266, 0.0139], ["Nb", 0.4983, 0.7213, 0.0554], ["O", 0.6434, 0.6929, 0.6449]]}, "run_times": ["r²SCAN and HSE06 on the channel's crystal in our DFT code (4 atoms): 11 s on 16 vCPUs (Intel Xeon).", "melt and quench of the insulator on the channel with PET-MAD, 10 runs (279 atoms): 1,308 to 8,307 s each on 16 vCPUs (AMD EPYC).", "r²SCAN relaxation of the stack in our DFT code, 10 runs (369 atoms): 418 to 796 s each on 16 vCPUs (AMD EPYC, Intel Xeon).", "melt, quench and vibrations of the glass with PET-MAD, on its energy's gradient, 6 runs (102 atoms): 2,949 to 3,103 s each on 4 vCPUs (AMD EPYC).", "r²SCAN relaxation of the glass in our DFT code, 6 runs (102 atoms): 189 to 676 s each on 16 vCPUs (AMD EPYC, Intel Xeon).", "levels of the glass in our DFT code, once with HSE06 and twice with dielectric-dependent PBE0, 6 runs (102 atoms): 336 to 571 s each on 16 vCPUs (AMD EPYC, Intel Xeon)."]}